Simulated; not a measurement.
{"formula": "Ba6AuIn", "space_group": "R-3", "property": "Bader charges", "method": {"name": "r²SCAN, with Bader's analysis of the density", "program": "our DFT code", "known_error": "In our tests on over 100 crystals, our DFT code's and VASP's mean charges of an element differed by 0.01 e in the median, and by about 0.3 e at most, in perchlorates, where our DFT code's match a calculation with all the electrons."}, "notes": ["A Bader charge is not an oxidation state: in a salt it's usually smaller, and in an alloy it also counts how the atoms share the space.", "Our own script averages the atoms' charges, and gives any maximum of the density on a bond between two like atoms of a non-metal or metalloid to those atoms.", "Electrons between the atoms, as in an electride, count as an atom's unless the density has a maximum there.", "The values leave out spin–orbit coupling."], "caution": "The crystal's structure or ground state is in some doubt; see the notes after the results.", "structure": {"cell": {"a": 8.326, "c": 23.15}, "sites": [["Ba", "18f", 0.0058, 0.3526, 0.584], ["Au", "3a", 0, 0, 0], ["In", "3b", 0, 0, 0.5]], "relaxed_in": "r²SCAN", "starting_structure": "a calculated one from the Alexandria database"}, "values": {"mean_charges_e": {"Ba": 0.74, "Au": -2.17, "In": -2.19}, "mean_basin_volumes_Å3": {"Ba": 52.9, "Au": 64.6, "In": 78.8}, "electrons_outside_the_atoms_per_formula_unit": 0.08}, "ground_state": {"method": "r²SCAN", "program": "our DFT code", "energy_above_hull_meV_per_atom": 89, "magnetic_order": "antiferromagnetic"}, "notes_on_the_results": {"notes": ["The density has maxima away from the nuclei, whose 0.08 electrons per formula unit belong to no atom.", "The remaining notes are on the crystal's structure and ground state.", "Only some starts reach its moments, and DFT often gives such a metal moments that the real one lacks, so this one's may not be real."]}, "run_times": {"this_property": ["Our DFT code, r²SCAN single point with Bader charges (16 atoms, 108 k-points, spin-polarised): 9.4 min on 16 vCPUs (Intel Xeon)."]}}